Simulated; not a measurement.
{"material": "amorphous Hf₀.₇Ta₀.₃O₁.₃₁N₀.₅₆ on monolayer MoS₂", "family": "amorphous insulators on monolayer channels", "design": {"channel": "MoS2", "host": "Hf", "guest": "Ta", "share": 0.3, "nitrogen": 0.3}, "what": "one periodic stack of amorphous Hf₀.₇Ta₀.₃O₁.₃₁N₀.₅₆ and monolayer MoS₂, with two interfaces", "formula": "Hf28Mo12Ta12H8N24O54S24", "method": "A stack is periodic, with one perfect trigonal prismatic sheet of 12 formula units between the two faces of a film of the insulator. The film was melted and quenched alone by the learned potential PET-MAD, with every mass set to 25 u, and four hydrogens on each face, which extra anions balance (two H₂O in an oxide). Restraints kept it within 21 Å, the anions apart, and each hydrogen on an anion near its face. That potential, with D3's dispersion, laid the sheet on the film and set the stack's height. Then r²SCAN+rVV10 relaxed its atoms for up to about eight steps at Γ, and r²SCAN at one other k-point lined up the sheet and the film's middle by the potentials at their atoms. The insulator's edges are medians over 6 cells of the glass alone, which PET-MAD quenched and r²SCAN relaxed. They are from PBE0 with 1/ε∞ of exact exchange, in one snapshot of PET-MAD's zero-point and 300 K vibrations. The sheet is cut from the 2H crystal, as r²SCAN+rVV10 relaxes that. Its edges are the free sheet's in HSE06, each moved as spin–orbit coupling moves r²SCAN's. The code is our DFT code, but for the crystal, the spin–orbit shifts and the glass's ε∞, which are VASP's.", "check_against_measurements": {"summary": "This method failed its check, against 20 barriers for holes by photoemission on MoS₂ and WS₂ of one or more layers. A change of insulator was 1.31 eV off (root mean square), where 0.5 was allowed and predicting no change gives 1.28. The values were 1.0 eV off, and the worst, one each of TiO₂ and ZnO, 2.5 eV. Three changes of channel on silica were 0.95 eV off, against 0.57. Six conduction edges by internal photoemission were from 0.4 eV too low to 1.4 eV too high. These figures are from before hydrogen was tethered to the anions in the melt. The channel's gap, which the barrier for electrons subtracts, is unchecked, as are the density, the permittivity and the bonds.", "properties": {}}, "caveats": ["The barriers rest on the dipoles of the film's faces, which the potential and the assumed amount of hydrogen set, and the standard errors leave that out. The potential feels no long-range field, and nothing keeps a film unpolarised. So a stack's barriers are for the film's middle, between faces whose own can differ by 2 eV. An insulator that is grown on a sheet may meet it quite differently, and its screening of the sheet's gap isn't included.", "A stack has a gap if r²SCAN gives it over 0.3 eV at its one k-point. The others are averaged in, and the mean is unsound if they are the majority.", "By our own rule, a cell is partly crystallised if its cations' strongest Bragg peak is over half a perfect crystal's. Glassy ones have 0.15 to 0.4 of it, and some lie between.", "The hybrid's gaps of these glasses can miss those of real films by about 2 eV either way. Silica's is 9.9 eV against a measured 8.9 (Afanas'ev and Stesmans, 2000).", "The quick quench leaves defects in some films, such as molecules of water, or silicon with under four anions."], "against_photoemission": "This very pair wasn't compared. In the check's HfO₂ on multilayer MoS₂, the barrier for holes is 0.19 eV above the median of 2 series of measurements (whose values span 0.2 eV). Nitrogen moves the valence edge, and this design may miss by another amount.", "this_stack": {"electron_barrier_ev": 1.473, "hole_barrier_ev": 0.42, "r2scan_gap_at_one_k_point_ev": 1.648}, "mean_of_all_stacks": {"electron_barrier_ev": 1.289, "hole_barrier_ev": 0.604, "percent_with_a_gap": 100.0}, "partly_crystallised": false, "strongest_bragg_peak_of_the_cations": 0.355, "closest_pair_across_without_hydrogen": {"atoms": "S–O", "angstrom": 3.13}, "hydrogens_on_no_anion": 0, "oxygens_with_two_or_more_hydrogens": 0, "quench_ps": 14.1, "structure_from_learned_potential": {"lattice_angstrom": [[11.0, 0.0, 0.0], [-5.5, 9.526, 0.0], [0.0, 0.0, 24.356]], "sites_fractional": [["Mo", 0.1876, 0.6866, 0.0636], ["S", 0.8528, 0.3527, 0.9996], ["S", 0.8524, 0.3528, 0.1272], ["Mo", 0.3537, 0.0202, 0.0632], ["S", 0.0212, 0.6866, 0.0006], ["S", 0.0193, 0.6859, 0.1273], ["Mo", 0.1854, 0.186, 0.0634], ["S", 0.8531, 0.8547, 0.0002], ["S", 0.8523, 0.8531, 0.1276], ["Mo", 0.3527, 0.5195, 0.0631], ["S", 0.019, 0.1859, 0.9997], ["S", 0.0194, 0.1868, 0.1275], ["Mo", 0.5204, 0.8536, 0.063], ["S", 0.186, 0.5193, 0.9995], ["S", 0.1856, 0.5192, 0.1269], ["Mo", 0.5191, 0.3522, 0.0635], ["S", 0.1861, 0.0193, 0.9998], ["S", 0.1872, 0.0207, 0.1271], ["Mo", 0.686, 0.6867, 0.0633], ["S", 0.352, 0.3521, 0.9995], ["S", 0.3524, 0.3527, 0.127], ["Mo", 0.8526, 0.0203, 0.0638], ["S", 0.5196, 0.6864, 0.9994], ["S", 0.5197, 0.687, 0.1267], ["Mo", 0.686, 0.1861, 0.0634], ["S", 0.3534, 0.8535, 0.9993], ["S", 0.3551, 0.8548, 0.1267], ["Mo", 0.8527, 0.5189, 0.0634], ["S", 0.5195, 0.1858, 0.9993], ["S", 0.52, 0.1869, 0.1273], ["Mo", 0.0195, 0.8532, 0.0638], ["S", 0.6852, 0.5187, 0.0001], ["S", 0.6869, 0.5207, 0.1269], ["Mo", 0.0191, 0.3523, 0.0634], ["S", 0.6868, 0.0202, 0.9994], ["S", 0.6858, 0.0199, 0.1274], ["N", 0.1338, 0.2708, 0.4168], ["Hf", 0.8262, 0.7615, 0.7067], ["N", 0.004, 0.7594, 0.7421], ["O", 0.8298, 0.3709, 0.2865], ["Hf", 0.346, 0.5637, 0.535], ["Ta", 0.3406, 0.6881, 0.2701], ["Hf", 0.4697, 0.7476, 0.6976], ["Hf", 0.8409, 0.2165, 0.5696], ["O", 0.6247, 0.6501, 0.3243], ["O", 0.3262, 0.4157, 0.3522], ["N", 0.5705, 0.8907, 0.3856], ["O", 0.848, 0.0524, 0.5298], ["O", 0.7726, 0.3089, 0.4067], ["Hf", 0.6723, 0.3631, 0.7577], ["N", 0.3103, 0.4567, 0.6184], ["Hf", 0.2352, 0.006, 0.4794], ["N", 0.1044, 0.5306, 0.7405], ["N", 0.4051, 0.6336, 0.7747], ["Ta", 0.2147, 0.4914, 0.3921], ["Ta", 0.9365, 0.0709, 0.6658], ["O", 0.2488, 0.8201, 0.4439], ["O", 0.1944, 0.8674, 0.6273], ["N", 0.1247, 0.0869, 0.6397], ["O", 0.3734, 0.2105, 0.449], ["Hf", 0.5867, 0.3135, 0.423], ["Hf", 0.9735, 0.167, 0.3497], ["O", 0.8991, 0.5474, 0.5419], ["O", 0.5858, 0.8687, 0.5002], ["N", 0.5966, 0.6585, 0.6893], ["O", 0.5391, 0.3791, 0.8188], ["O", 0.5162, 0.8163, 0.6103], ["N", 0.775, 0.2485, 0.7369], ["N", 0.1253, 0.7124, 0.8376], ["Ta", 0.2208, 0.9303, 0.8016], ["Ta", 0.6387, 0.0978, 0.6893], ["O", 0.0429, 0.9199, 0.834], ["O", 0.0372, 0.2655, 0.6103], ["Hf", 0.476, 0.473, 0.2943], ["O", 0.6787, 0.5166, 0.5934], ["Ta", 0.3826, 0.8803, 0.3863], ["Hf", 0.114, 0.7137, 0.6854], ["Hf", 0.0644, 0.6493, 0.4872], ["O", 0.3273, 0.5664, 0.4529], ["O", 0.2796, 0.6794, 0.6562], ["O", 0.589, 0.935, 0.7275], ["N", 0.403, 0.2646, 0.6013], ["Hf", 0.0208, 0.8983, 0.5869], ["O", 0.286, 0.9188, 0.3336], ["O", 0.2411, 0.674, 0.5411], ["Ta", 0.219, 0.2408, 0.587], ["O", 0.3582, 0.0241, 0.8476], ["N", 0.8951, 0.967, 0.7346], ["O", 0.0342, 0.3742, 0.3403], ["O", 0.0075, 0.2195, 0.8232], ["N", 0.4726, 0.3738, 0.7096], ["N", 0.2867, 0.8247, 0.7451], ["O", 0.5511, 0.6235, 0.5459], ["N", 0.3537, 0.527, 0.2459], ["O", 0.5176, 0.166, 0.7355], ["N", 0.7399, 0.6373, 0.7818], ["O", 0.8708, 0.0929, 0.4243], ["O", 0.6219, 0.525, 0.4352], ["N", 0.8479, 0.8891, 0.6294], ["Hf", 0.5351, 0.1962, 0.5654], ["O", 0.8109, 0.0562, 0.3036], ["O", 0.5578, 0.3959, 0.2425], ["O", 0.0747, 0.8666, 0.2511], ["O", 0.6673, 0.1437, 0.5217], ["O", 0.529, 0.8322, 0.267], ["N", 0.4808, 0.0615, 0.6364], ["O", 0.7318, 0.3035, 0.6082], ["O", 0.5459, 0.1006, 0.2619], ["N", 0.8519, 0.6868, 0.891], ["Ta", 0.9293, 0.6636, 0.8106], ["O", 0.5041, 0.0704, 0.4208], ["O", 0.0976, 0.8297, 0.5226], ["Hf", 0.2675, 0.2094, 0.3797], ["Hf", 0.6762, 0.8645, 0.3254], ["Ta", 0.9043, 0.4555, 0.355], ["O", 0.9362, 0.7106, 0.6382], ["Hf", 0.505, 0.481, 0.6369], ["Hf", 0.3593, 0.8634, 0.5921], ["Ta", 0.8382, 0.5063, 0.6206], ["O", 0.8593, 0.4621, 0.8071], ["O", 0.9757, 0.3194, 0.5065], ["Hf", 0.7843, 0.65, 0.3794], ["Hf", 0.6212, 0.2901, 0.2856], ["O", 0.1109, 0.1098, 0.3218], ["Ta", 0.0325, 0.1928, 0.4841], ["O", 0.15, 0.9958, 0.4057], ["O", 0.207, 0.7158, 0.235], ["N", 0.9645, 0.6579, 0.3454], ["O", 0.3832, 0.0104, 0.5331], ["O", 0.8289, 0.7846, 0.5339], ["Hf", 0.7241, 0.5779, 0.5099], ["Hf", 0.9577, 0.3343, 0.7756], ["O", 0.0134, 0.5094, 0.6358], ["Hf", 0.6692, 0.0326, 0.4526], ["Hf", 0.6948, 0.8506, 0.5634], ["Hf", 0.529, 0.5401, 0.7659], ["Hf", 0.0711, 0.8777, 0.3319], ["Hf", 0.3633, 0.161, 0.6888], ["N", 0.1214, 0.0871, 0.5256], ["O", 0.7044, 0.4468, 0.3518], ["Hf", 0.049, 0.0758, 0.7897], ["N", 0.2258, 0.0877, 0.755], ["O", 0.2202, 0.3539, 0.521], ["O", 0.621, 0.3535, 0.5046], ["O", 0.8882, 0.6495, 0.4511], ["O", 0.4591, 0.2731, 0.342], ["Hf", 0.143, 0.4419, 0.6639], ["Ta", 0.2417, 0.6676, 0.7895], ["O", 0.8673, 0.8531, 0.3541], ["O", 0.0649, 0.5282, 0.4212], ["O", 0.7694, 0.4871, 0.693], ["N", 0.3043, 0.6685, 0.3473], ["N", 0.7732, 0.0883, 0.6393], ["O", 0.0509, 0.2688, 0.715], ["H", 0.5543, 0.0182, 0.2567], ["H", 0.3224, 0.4812, 0.2083], ["H", 0.1547, 0.7675, 0.2384], ["H", 0.1048, 0.9397, 0.224], ["H", 0.4579, 0.2874, 0.8258], ["H", 0.7574, 0.6033, 0.9016], ["H", 0.8425, 0.7741, 0.8914], ["H", 0.9216, 0.6998, 0.9213]]}, "structure_after_r2scan": {"lattice_angstrom": [[11.0, 0.0, 0.0], [-5.5, 9.526, 0.0], [0.0, 0.0, 24.356]], "sites_fractional": [["Mo", 0.1972, 0.707, 0.0628], ["S", 0.8622, 0.3728, 0.9987], ["S", 0.8626, 0.3728, 0.1273], ["Mo", 0.363, 0.0397, 0.0627], ["S", 0.0304, 0.7065, 0.9995], ["S", 0.0298, 0.7061, 0.1269], ["Mo", 0.1952, 0.206, 0.0628], ["S", 0.8625, 0.8744, 0.9997], ["S", 0.8625, 0.8731, 0.1276], ["Mo", 0.3628, 0.5393, 0.0626], ["S", 0.0286, 0.206, 0.9987], ["S", 0.0294, 0.207, 0.1273], ["Mo", 0.5297, 0.8734, 0.0627], ["S", 0.1962, 0.5396, 0.9985], ["S", 0.1959, 0.5395, 0.1263], ["Mo", 0.5286, 0.3718, 0.0634], ["S", 0.1956, 0.0393, 0.9987], ["S", 0.1963, 0.04, 0.127], ["Mo", 0.696, 0.7064, 0.0633], ["S", 0.3625, 0.3721, 0.9987], ["S", 0.3618, 0.3721, 0.1268], ["Mo", 0.8625, 0.0403, 0.0635], ["S", 0.5299, 0.7064, 0.9987], ["S", 0.5289, 0.7063, 0.1269], ["Mo", 0.6956, 0.2063, 0.0631], ["S", 0.3634, 0.8736, 0.9983], ["S", 0.3639, 0.8739, 0.1268], ["Mo", 0.8628, 0.5393, 0.0632], ["S", 0.5292, 0.2062, 0.9987], ["S", 0.529, 0.2058, 0.1273], ["Mo", 0.0292, 0.873, 0.0633], ["S", 0.6941, 0.5377, 0.0], ["S", 0.6963, 0.5396, 0.1274], ["Mo", 0.029, 0.3728, 0.0627], ["S", 0.6964, 0.0403, 0.9989], ["S", 0.6953, 0.0397, 0.1275], ["N", 0.1289, 0.2637, 0.4161], ["Hf", 0.8235, 0.7482, 0.7058], ["N", 0.0026, 0.7508, 0.7428], ["O", 0.8241, 0.3655, 0.2875], ["Hf", 0.3427, 0.5547, 0.5345], ["Ta", 0.3331, 0.6856, 0.2695], ["Hf", 0.4735, 0.7492, 0.6983], ["Hf", 0.8428, 0.2123, 0.5712], ["O", 0.6177, 0.6435, 0.3244], ["O", 0.3162, 0.4055, 0.3493], ["N", 0.5677, 0.8895, 0.3847], ["O", 0.8554, 0.0506, 0.5329], ["O", 0.7558, 0.2873, 0.4063], ["Hf", 0.6878, 0.3725, 0.7617], ["N", 0.3098, 0.4547, 0.6158], ["Hf", 0.239, 0.9983, 0.4779], ["N", 0.1096, 0.5242, 0.7419], ["N", 0.4076, 0.634, 0.7748], ["Ta", 0.2076, 0.4801, 0.3915], ["Ta", 0.9354, 0.0606, 0.6658], ["O", 0.2403, 0.805, 0.4432], ["O", 0.1906, 0.8551, 0.6254], ["N", 0.1253, 0.0785, 0.6398], ["O", 0.3674, 0.2075, 0.4486], ["Hf", 0.5783, 0.3094, 0.4245], ["Hf", 0.9656, 0.1575, 0.3503], ["O", 0.8991, 0.5401, 0.544], ["O", 0.5921, 0.8736, 0.499], ["N", 0.5955, 0.6542, 0.6919], ["O", 0.5324, 0.3659, 0.8161], ["O", 0.5182, 0.8079, 0.6098], ["N", 0.7803, 0.2489, 0.7396], ["N", 0.1275, 0.709, 0.8388], ["Ta", 0.2226, 0.9255, 0.8033], ["Ta", 0.6416, 0.1005, 0.6904], ["O", 0.0403, 0.9111, 0.8332], ["O", 0.0413, 0.2603, 0.6114], ["Hf", 0.4702, 0.4688, 0.2933], ["O", 0.6766, 0.513, 0.5935], ["Ta", 0.3751, 0.8684, 0.3858], ["Hf", 0.1151, 0.7073, 0.6861], ["Hf", 0.0614, 0.6395, 0.488], ["O", 0.3204, 0.5574, 0.4515], ["O", 0.2814, 0.6762, 0.6568], ["O", 0.5896, 0.9375, 0.7286], ["N", 0.4043, 0.262, 0.6023], ["Hf", 0.0218, 0.891, 0.5861], ["O", 0.2825, 0.9061, 0.3313], ["O", 0.2375, 0.6633, 0.5403], ["Ta", 0.2186, 0.2326, 0.5866], ["O", 0.3618, 0.018, 0.8489], ["N", 0.8951, 0.9555, 0.7341], ["O", 0.0248, 0.3634, 0.3401], ["O", 0.004, 0.2084, 0.8257], ["N", 0.4371, 0.3682, 0.7096], ["N", 0.2848, 0.8194, 0.746], ["O", 0.5505, 0.6186, 0.542], ["N", 0.3499, 0.5266, 0.2454], ["O", 0.529, 0.1842, 0.7297], ["N", 0.7371, 0.6141, 0.7824], ["O", 0.8665, 0.0881, 0.4254], ["O", 0.615, 0.5191, 0.4356], ["N", 0.8469, 0.8819, 0.6286], ["Hf", 0.5335, 0.1877, 0.5675], ["O", 0.8063, 0.0473, 0.3025], ["O", 0.5575, 0.3946, 0.2427], ["O", 0.0743, 0.8663, 0.2506], ["O", 0.6704, 0.1419, 0.5227], ["O", 0.5213, 0.8297, 0.2671], ["N", 0.4803, 0.0505, 0.636], ["O", 0.7294, 0.2966, 0.6102], ["O", 0.5417, 0.1, 0.2584], ["N", 0.8474, 0.6947, 0.8905], ["Ta", 0.9318, 0.6636, 0.8123], ["O", 0.4841, 0.056, 0.4234], ["O", 0.0949, 0.8222, 0.5203], ["Hf", 0.2615, 0.2026, 0.379], ["Hf", 0.6691, 0.8576, 0.3247], ["Ta", 0.8961, 0.4459, 0.357], ["O", 0.935, 0.7039, 0.6395], ["Hf", 0.5003, 0.4763, 0.6375], ["Hf", 0.3601, 0.8562, 0.5927], ["Ta", 0.8354, 0.5002, 0.621], ["O", 0.8702, 0.4604, 0.8101], ["O", 0.9787, 0.3159, 0.5079], ["Hf", 0.7799, 0.644, 0.3802], ["Hf", 0.6157, 0.286, 0.2867], ["O", 0.1037, 0.101, 0.3223], ["Ta", 0.0319, 0.1865, 0.4853], ["O", 0.1528, 0.9877, 0.404], ["O", 0.2009, 0.7124, 0.2322], ["N", 0.9579, 0.65, 0.3452], ["O", 0.3828, 0.0035, 0.5333], ["O", 0.8288, 0.7775, 0.5328], ["Hf", 0.7177, 0.5701, 0.5104], ["Hf", 0.9613, 0.3289, 0.7784], ["O", 0.0081, 0.5002, 0.6411], ["Hf", 0.6646, 0.0359, 0.4505], ["Hf", 0.6941, 0.8433, 0.5612], ["Hf", 0.522, 0.5321, 0.7655], ["Hf", 0.0661, 0.8698, 0.332], ["Hf", 0.3574, 0.1607, 0.6907], ["N", 0.1241, 0.0796, 0.5257], ["O", 0.7011, 0.4398, 0.3543], ["Hf", 0.0462, 0.0687, 0.7895], ["N", 0.2251, 0.0794, 0.7571], ["O", 0.22, 0.3443, 0.5195], ["O", 0.6162, 0.3461, 0.5051], ["O", 0.8801, 0.6306, 0.451], ["O", 0.4546, 0.2697, 0.3413], ["Hf", 0.1445, 0.4343, 0.6655], ["Ta", 0.2437, 0.663, 0.7905], ["O", 0.8635, 0.8458, 0.3548], ["O", 0.0562, 0.5161, 0.4204], ["O", 0.7524, 0.482, 0.6918], ["N", 0.2981, 0.6584, 0.3464], ["N", 0.7771, 0.0885, 0.6416], ["O", 0.0533, 0.2607, 0.7175], ["H", 0.5445, 0.0139, 0.2558], ["H", 0.2992, 0.4689, 0.2116], ["H", 0.1506, 0.7658, 0.2368], ["H", 0.1135, 0.9473, 0.227], ["H", 0.4525, 0.2717, 0.8199], ["H", 0.7558, 0.6091, 0.9021], ["H", 0.8304, 0.7766, 0.8858], ["H", 0.9187, 0.7205, 0.9215]]}, "definitions": "The barrier for holes is the channel's valence edge less the insulator's, and that for electrons is the insulator's conduction edge less the channel's. By our own rule, the glass's valence edge passes over one filled level for every 20 anions, which in oxides usually puts it 0.2 to 0.7 eV under the highest, and with nitrogen can put it further. Its conduction edge passes over up to as many empty levels that are spread over fewer than ten atoms.", "run_times": ["r²SCAN and HSE06 on the channel in our DFT code, 2 runs (3 to 12 atoms): 8 to 30 s each on 16 vCPUs (AMD EPYC, Intel Xeon).", "melt, quench and vibrations of the glass with PET-MAD, 6 runs (106 atoms): 1,118 to 2,559 s each on 4 vCPUs (AMD EPYC, Intel Xeon).", "r²SCAN relaxation of the glass in our DFT code, 6 runs (106 atoms): 169 to 480 s each on 16 vCPUs (AMD EPYC).", "levels of the glass in our DFT code, once with HSE06 and twice with dielectric-dependent PBE0, 6 runs (106 atoms): 411 to 628 s each on 16 vCPUs (AMD EPYC).", "melt and quench of the film with PET-MAD, 16 runs (126 atoms): 1,849 to 2,715 s each on 4 vCPUs (AMD EPYC).", "relaxation of the sheet on the film with PET-MAD and D3, 16 runs (162 atoms): 341 to 681 s each on 4 vCPUs (AMD EPYC, Intel Xeon).", "r²SCAN+rVV10 relaxation of the stack in our DFT code, 16 runs (162 atoms): 91 to 191 s each on 16 vCPUs (AMD EPYC)."]}